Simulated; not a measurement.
{"formula": "Y5Rh2Sb", "space_group": "I4/mcm", "property": "electric field gradients and quadrupole couplings", "method": {"name": "r²SCAN", "program": "dft", "known_error": "In our tests on 74 crystals, 83 quadrupole couplings of various elements lay typically 10% from the measured ones, and within 25% four times in five, though small ones can be far off."}, "notes": ["The gradients are for atoms at rest. Vzz is the tensor's principal value of largest size. A coupling is the size of eQVzz/h, for the isotope's tabulated quadrupole moment Q (Stone, IAEA, INDC(NDS)-0833, 2021). A site's number counts its element's sites in the structure's order.", "Spin–orbit coupling is left out, which can move the gradients at and beside Sb. In our tests it moved some heavy elements' by next to nothing, and Bi's in Bi₂Se₃ by over half."], "caution": "Some of these results are doubtful; see the notes after them.", "structure": {"cell": {"a": 7.748, "c": 13.439}, "sites": [["Y", "4c", 0, 0, 0], ["Y", "16l", 0.1567, 0.6567, 0.1366], ["Rh", "8h", 0.3602, 0.8602, 0], ["Sb", "4a", 0, 0, 0.25]], "relaxed_in": "r²SCAN", "starting_structure": "a calculated one from the Alexandria database"}, "values": {"sites": {"Y1": {"Vzz_1e21_V_per_m2": 7.45, "asymmetry": 0.0}, "Y2": {"Vzz_1e21_V_per_m2": -2.79, "asymmetry": 0.34}, "Rh": {"Vzz_1e21_V_per_m2": 4.42, "asymmetry": 0.87}, "Sb": {"Vzz_1e21_V_per_m2": -0.7, "asymmetry": 0.0, "Vzz_axis": "along c (towards a neighbouring Y)", "isotope": "121Sb", "quadrupole_coupling_size_MHz": 9.24, "highest_NQR_line_MHz": 2.77}}}, "ground_state": {"method": "r²SCAN", "program": "dft", "energy_above_hull_meV_per_atom": 29, "magnetic_order": "none"}, "notes_on_the_results": {"notes": ["At Sb, a coarser mesh of k-points changes the gradient by 7%.", "By Löwdin's projections, Sb's p orbital along the axis of Vzz holds 1.32 electrons, and the two across it 1.33 each on average. These counts move charge from anions to cations, so they compare only between sites with like neighbours, and to about 0.03 electron. In our tests an imbalance of under 0.2 electron followed the gradient poorly.", "At Y1, Y2 and Rh, a coarser mesh of k-points may change the gradient by up to a quarter, or by 0.04 × 10²¹ V/m² where it is small.", "Where the asymmetry is near 1, Vzz's sign and axis say little."]}, "run_times": {"this_property": ["r²SCAN single point with electric field gradients (16 atoms, 600 k-points): 23 s on 16 vCPUs (AMD EPYC).", "r²SCAN single point with electric field gradients (16 atoms, 245 k-points): 23 s on 4 vCPUs (AMD EPYC).", "r²SCAN single point (16 atoms, 245 k-points): 42 s on 4 vCPUs (AMD EPYC).", "Together these used 10 vCPU-minutes."]}}